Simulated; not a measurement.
{"formula": "La2SiO5", "space_group": "P2_1/c", "property": "refractive index and optical absorption", "method": {"name": "r²SCAN by independent particles, moved to HSE06's gap, without excitons, local fields, phonons or spin–orbit coupling", "program": "dft", "known_error": "In our tests on 54 crystals with direct gaps over 1.2 eV, it missed the refractive index measured below the gap by 3% on average, while Abbe numbers were about a quarter too high, and absorption near the edge was often only half the measured."}, "notes": ["r²SCAN misplaces the f levels of La, so the transitions from or to them are unreliable.", "The onsets share the error of HSE06's gap. In our tests on 19 crystals other than halides to which it gave over 6 eV, HSE06 missed the measured gap, mostly an edge of absorption, by 0.65 eV on average, and was usually too narrow.", "Coordinates of k are in the reciprocal axes of the conventional cell.", "The remaining notes are on the crystal's structure and ground state.", "The gap in r²SCAN is typically 20 to 30% too narrow, by our tests."], "caution": "The crystal's structure or ground state is in some doubt; see the notes after the results.", "values": {"refractive_index_at_long_wavelengths": 1.85, "electronic_permittivity": 3.43, "refractive_index_at_589_nm": 1.88, "refractive_index_at_589_nm_by_polarisation": {"at 22° from a": 1.87, "along b": 1.87, "at 41° from c": 1.9}, "birefringence_at_long_wavelengths": 0.028, "birefringence_at_589_nm": 0.03, "abbe_number": 50, "onset_of_direct_absorption_at_1_per_μm_eV": 6.43, "onset_above_band_gap_eV": 0.2, "onset_of_direct_absorption_at_10_per_μm_eV": 6.67, "direct_absorption_at_589_nm_per_μm": 0, "efficiency_of_an_ideal_solar_cell_0.5_μm_thick_by_direct_absorption_percent": 0.0}, "measured": ["Measured: refractive index 1.875 (at 589 nm, greatest principal value)."], "structure": {"cell": {"a": 9.306, "b": 7.591, "c": 7.023, "beta": 108.85}, "sites": [["La", "4e", 0.0106, 0.125, 0.233], ["La", "4e", 0.3895, 0.1566, 0.0946], ["Si", "4e", 0.299, 0.5756, 0.0421], ["O", "4e", 0.112, 0.1269, 0.9531], ["O", "4e", 0.1207, 0.6314, 0.9945], ["O", "4e", 0.2916, 0.0724, 0.3674], ["O", "4e", 0.3656, 0.0371, 0.7514], ["O", "4e", 0.4087, 0.7414, 0.053]], "relaxed_in": "r²SCAN", "starting_structure": "a calculated one from the Materials Project"}, "ground_state": {"method": "r²SCAN", "program": "dft", "energy_above_hull_meV_per_atom": 0, "magnetic_order": "none"}, "notes_on_the_results": {"notes": ["Every transition is moved up by 1.15 eV, which makes the least direct gap 6.30 eV, as in HSE06. The band gap in HSE06 is 6.23 eV, and without phonons nothing is absorbed between the two.", "The transition across r²SCAN's least direct gap, at the zone-boundary point k = (0.5, 0, 0), is forbidden or nearly so: its Kane energy 2|p|²/m is under 0.01 eV. The first transition at that point whose mean Kane energy is 1 eV or more lies 0.68 eV higher.", "Some polarisation reaches 1 per μm at 6.40 eV, and at 6.50 eV all of them do, a spread of 0.10 eV.", "Up to 13 eV, the mean ε₂, smoothed, has a peak of 5.6 at 10.3 eV.", "The remaining notes are on the crystal's structure and ground state.", "Learned potentials relaxed some other structures of this formula and put them higher, and DFT didn't calculate them, so one may still be lower."]}, "run_times": {"this_property": ["HSE06 single point with band energies (32 atoms, 12 k-points, bands at 4 k-points): 5.0 min on 16 vCPUs (Intel Xeon).", "r²SCAN single point with independent-particle optics, 2 runs (32 atoms, 40 k-points): 36 s (1 k-point for the optics, 158 empty bands) and 14 min (195 empty bands) on 16 vCPUs.", "Together these used 5.1 vCPU-hours."]}}